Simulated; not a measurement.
{"formula": "MoMnFe2", "space_group": "F-43m", "property": "plasma frequency and Fermi velocity", "method": {"name": "r²SCAN", "program": "The DFT code and BoltzTraP2 26.3.1", "known_error": "In our tests on 28 metals, its plasma frequencies missed the measured ones by 13% in the median and were mostly too high, most of all in the magnets Fe and FeSn, at 1.7 and 2.6 times the measured."}, "notes": ["BoltzTraP2 interpolated the bands from 145 irreducible k-points. The sums over the Fermi surface are at 300 K, without spin–orbit coupling. The plasma frequency is Drude's, unscreened. All electrons are taken to have one mean free path λ, which isn't calculated. Correlations that make electrons heavier are left out.", "These are the figures of the magnetic order that is given, and can change much with that order.", "The remaining notes are on the crystal's structure and ground state.", "r²SCAN puts the magnetic metals Cr, Fe and Co too low in energy beside many of their compounds, so one that has been made can seem unstable, most of all where that element is among its competing phases.", "r²SCAN can give a metal moments that are too large, or that the real one lacks, and can choose the wrong order."], "values": {"plasma_frequency_eV": 4.71, "rms_fermi_velocity_1e5_m_per_s": 3.81, "resistivity_times_mean_free_path_1e-16_ohm_m2": 9.9, "spin_polarisation_of_current_percent": -5}, "structure": {"cell": {"a": 5.859}, "sites": [["Mo", "4a", 0, 0, 0], ["Mn", "4c", 0.25, 0.25, 0.25], ["Fe", "4b", 0.5, 0.5, 0.5], ["Fe", "4d", 0.75, 0.75, 0.75]], "relaxed_in": "r²SCAN", "starting_structure": "a calculated one from the Open Quantum Materials Database"}, "ground_state": {"method": "r²SCAN", "program": "dft", "energy_above_hull_meV_per_atom": 156, "magnetic_order": "ferrimagnetic"}, "notes_on_the_results": {"notes": ["The mean plasma frequency is 3.24 eV for the majority spin and 3.42 eV for the minority spin, which add in squares. In these sums the two spins have 0.54 and 0.20 states per eV and atom, with root-mean-square velocities of 3.07 and 5.30 × 10⁵ m/s. With one relaxation time, the current's spin polarisation is 5%, in favour of the minority spin."]}, "run_times": {"this_property": ["r²SCAN single point with band energies, 3 runs (4 atoms, 16×16×16 k-mesh, spin-polarised): from 24 s (bands at 56 k-points) to 42 s (bands at 320 k-points) on 4 vCPUs (Intel Xeon), summing to 90 s.", "BoltzTraP2, band interpolation and Boltzmann transport, 2 runs (4 atoms): 14 s (9 bands, 56 irreducible k-points) and 15 s (10 bands, 145 irreducible k-points) on 4 vCPUs (AMD EPYC).", "Together these used 7.9 vCPU-minutes."]}}